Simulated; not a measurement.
{"formula": "Al4SbAs3", "space_group": "P-43m", "property": "surface energy and band edges", "of": {"face": "(2 1 0)", "terminations": ["half a plane of As, with Al at 0.72 Å beneath it as cut", "Al, with half a plane of As at 0.62 Å and Al at 1.25 Å beneath it as cut"]}, "method": {"name": "r²SCAN+rVV10 on a slab", "program": "dft"}, "notes": ["The cut isn't flat, but goes round some atoms.", "The cut breaks 6.7 Al–As (2.48 Å) and 4.0 Al–Sb (2.60 Å) bonds per nm², for the two new faces together.", "The slab's two sides differ, so its energy and stress are their means, and any pair of numbers is in the order of the terminations.", "The slab is bare and stoichiometric. A learned potential (PET-OMat) chose its cut.", "The values leave out spin–orbit coupling.", "The remaining notes are on the crystal's structure and ground state.", "Without spin–orbit coupling, a narrow gap in r²SCAN+rVV10 of a compound of Sb, Te, Hg or Tl can be too wide as well as too narrow.", "With spin–orbit coupling a gap in r²SCAN+rVV10 is usually too narrow, so it needn't be nearer the real one than the gap without."], "caution": "Some of these results are doubtful; see the notes after them.", "structure": {"cell": {"a": 5.79}, "sites": [["Al", "4e", 0.2591, 0.2591, 0.2591], ["Sb", "1a", 0, 0, 0], ["As", "3c", 0, 0.5, 0.5]], "relaxed_in": "r²SCAN+rVV10", "starting_structure": "an ordered model of a disordered alloy, made by putting other elements into a structure from the Materials Project or the Crystallography Open Database and relaxing it with the learned potential PET-OMat", "slab": {"atoms": 48, "thickness_A": 15.5, "surface_cell": {"a": 5.79, "b": 12.95, "gamma": 90.0}}}, "values": {"mean_surface_energy_J_per_m2": null, "ionisation_energy_eV": null, "electron_affinity_eV": null}, "ground_state": {"method": "r²SCAN+rVV10", "program": "dft", "energy_above_hull_meV_per_atom": 30, "magnetic_order": "none"}, "notes_on_the_results": {"notes": ["As cut, the slab has an electric field inside, from a polar cut or from charge that passes between its sides, and it wasn't relaxed. Another termination of this face needn't have one. Such a field tilts a slab's levels, and makes its energy depend on its thickness. So its figures are unreliable, and none is given as a value."], "on_the_method": {"known_error": "None applies, since it gives no value."}}, "run_times": {"this_property": ["The learned potential PET-OMat, first guess at the structure, which DFT may not use (8 atoms): 10 s on 4 vCPUs (Intel Xeon).", "The learned potential PET-OMat, screening and relaxations of candidate slabs, 3 runs (at most 128 atoms): from 56 s (1 face) to 4.5 min (9 faces) on 16 vCPUs (AMD EPYC), summing to 6.5 min.", "r²SCAN+rVV10 single point, 23 runs: from 12 s (24 atoms, 12 k-points, cell with vacuum) to 3.6 min (64 atoms, 50 k-points, cell with vacuum) on 16 vCPUs (AMD EPYC), summing to 18 min.", "r²SCAN+rVV10 single point, 7 runs: from 10 s (8 atoms, 72 k-points) to 86 s (8 atoms, 1,300 k-points) on 4 vCPUs (AMD EPYC), summing to 3.2 min.", "r²SCAN+rVV10 relaxation in a fixed cell, 10 runs (cell with vacuum): from 17 s (24 atoms, 6 k-points, 4 steps) to 2.1 min (96 atoms, 4 k-points, 8 steps) on 16 vCPUs (AMD EPYC), summing to 8.0 min.", "r²SCAN+rVV10 single point with band energies, 5 runs (cell with vacuum): from 48 s (40 atoms, 12 k-points, bands at 22 k-points) to 3.5 min (96 atoms, 9 k-points, bands at 12 k-points) on 16 vCPUs (AMD EPYC), summing to 9.2 min.", "r²SCAN+rVV10 single point with band energies, 2 runs (8 atoms, bands at 1 k-point): 5 s (32 k-points) and 8 s (5×5×5 k-mesh) on 4 vCPUs (AMD EPYC).", "HSE06 single point with band energies (8 atoms, 5×5×5 k-mesh, bands at 1 k-point): 22 s on 16 vCPUs (AMD EPYC).", "HSE06 single point, 4 runs (6 k-points, cell with vacuum): from 3.5 min (24 atoms) to 27 min (48 atoms) on 16 vCPUs (AMD EPYC), summing to 68 min.", "HSE06 single point (64 atoms, 4 k-points, cell with vacuum): 1.9 h on 32 vCPUs (AMD EPYC).", "Together these used 90 vCPU-hours.", "These runs were for 6 cuts of its faces together."]}}